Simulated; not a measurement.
{"formula": "CaO2", "space_group": "Pna2_1", "property": "orbital make-up of the electronic states", "method": {"name": "r²SCAN, with Löwdin's projections of the states", "program": "our DFT code", "known_error": "In our tests on 61 crystals, our DFT code and VASP agreed within 0.05 eV on a centre and 1 point on a share nine times in ten, but another choice of orbitals often changes a share by 10 to 60% of itself, and typically moves a centre by 0.1 eV, or by 0.3 for an early metal's d and 0.7 for a metal's p."}, "notes": ["Our DFT code projects the states on free atoms' orbitals, made orthogonal by Löwdin's method, and our own script averages over energy, so counts and shares are approximate.", "A shell's centre is the mean energy of the middle 80% of its filled states, over all its element's atoms, and its marks are the means around their 10% and 90% points. Its count includes its share of the bonds, so a formally empty shell has one too.", "What a shell has below the lowest energy that is counted, as in the 2s bands of N, O and F, is left out, so its count can be short.", "Energies are from the valence-band top, and states are counted down to −12 eV. A shell may have gaps between its marks, so its centre is a mean and needn't be a level. Weight in a distant band can pull a mark far out, and the centre too.", "The shares of the highest filled and the lowest empty state are means over any states that are degenerate with them. Those within 0.3 eV can differ, since a flatter band nearby can outweigh that state.", "The rest of the states lies in shells that aren't named, such as most elements' outer s, or in no orbital, as between the atoms. Most metals' empty p shells aren't projected on, so their neighbours' counts and shares take in part of that weight.", "The empty d shell of Ca is projected on for the shares, and not for the counts.", "The d shell of Ca is wide enough to take in part of the neighbours' states, so its weight in the filled states can be too high.", "The remaining notes are on the crystal's structure and ground state.", "The gap in r²SCAN is typically 20 to 30% too narrow, by our tests."], "values": {"filled_shells": {"O 2p": {"electrons_per_atom": 4.7, "centre_eV": -2.92, "lower_mark_eV": -5.4, "upper_mark_eV": -0.3}}, "shares_within_0.3_eV_of_the_valence_band_top_percent": {"O 2p": 94, "Ca 3d": 4, "the rest": 2}, "shares_within_0.3_eV_of_the_conduction_band_bottom_percent": {"O 2p": 62, "Ca 3d": 18, "the rest": 20}, "shares_of_the_highest_filled_state_percent": {"O 2p": 96, "Ca 3d": 3, "the rest": 2}, "shares_of_the_lowest_empty_state_percent": {"O 2p": 58, "Ca 3d": 20, "the rest": 22}}, "structure": {"cell": {"a": 7.035, "b": 3.581, "c": 5.908}, "sites": [["Ca", "4a", 0.1264, 0.1534, 0], ["O", "4a", 0.081, 0.3492, 0.3933], ["O", "4a", 0.1653, 0.1592, 0.5946]], "relaxed_in": "r²SCAN", "starting_structure": "a calculated one from the Open Quantum Materials Database"}, "ground_state": {"method": "r²SCAN", "program": "our DFT code", "energy_above_hull_meV_per_atom": 0, "magnetic_order": "none"}, "run_times": {"this_property": ["Our DFT code, r²SCAN single point with density of states, 2 runs (12 atoms, 140 k-points, 1,280-point k-mesh for the density of states): 20 s each on 16 vCPUs (AMD EPYC).", "Of these, the runs added for the analysis of the shells (methods run: r²SCAN) used 5.3 vCPU-minutes.", "Of these, the runs added for the analysis of the band edges (methods run: r²SCAN) used 5.3 vCPU-minutes.", "A calculation may also rest on runs that weren't added for it."]}}